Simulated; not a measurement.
{"formula": "C6H14MgN8O14", "space_group": "P-1", "property": "band gap", "method": {"name": "HSE06, without phonons or spin–orbit coupling, but for the values that name the coupling", "program": "dft", "known_error": ""}, "notes": ["Coordinates of k are in the reciprocal axes of the conventional cell."], "caution": "The crystal's structure or ground state is in some doubt; see the notes after the results.", "values": {"band_gap_eV": 3.38, "gap_type": "indirect", "valence_top_at": "zone-boundary point k = (0, 0.5, 0.5)", "conduction_bottom_at": "Γ", "least_direct_gap_eV": 3.46, "least_direct_gap_at": "Γ", "band_gap_with_spin_orbit_eV": 3.38}, "structure": {"cell": {"a": 6.138, "b": 7.788, "c": 8.955, "alpha": 76.14, "beta": 80.4, "gamma": 78.33}, "sites": [["Mg", "1a", 0, 0, 0], ["C", "2i", 0.2832, 0.6735, 0.4629], ["C", "2i", 0.3498, 0.6729, 0.6042], ["C", "2i", 0.4605, 0.2405, 0.44], ["O", "2i", 0.0662, 0.5427, 0.7531], ["O", "2i", 0.1512, 0.218, 0.9691], ["O", "2i", 0.1016, -0.0102, 0.7701], ["O", "2i", 0.1626, 0.1167, 0.4218], ["O", "2i", 0.2878, 0.8289, 0.0596], ["O", "2i", 0.3513, 0.5502, 0.8637], ["O", "2i", 0.3868, 0.1948, 0.2129], ["N", "2i", 0.2518, 0.5856, 0.7495], ["N", "2i", 0.3277, 0.1822, 0.3523], ["N", "2i", 0.4219, 0.7527, 0.3469], ["N", "2i", 0.4226, 0.1936, 0.5941], ["H", "2i", -0.0079, 0.0281, 0.3001], ["H", "2i", 0.0868, 0.3371, 0.9164], ["H", "2i", 0.1456, 0.6194, 0.4413], ["H", "2i", 0.2088, 0.0657, 0.7074], ["H", "2i", 0.2268, 0.2314, 0.0512], ["H", "2i", 0.3599, 0.8006, 0.1557], ["H", "2i", 0.3703, 0.7528, 0.9917]], "relaxed_in": "r²SCAN+rVV10", "starting_structure": "a measured one from the Crystallography Open Database"}, "ground_state": {"method": "r²SCAN+rVV10", "program": "dft", "energy_above_hull_meV_per_atom": 464, "band_gap_eV": 2.55, "magnetic_order": "none"}, "notes_on_the_results": {"notes": ["Spin–orbit coupling doesn't change the gap in r²SCAN on this structure, and so is taken not to change HSE06's.", "The remaining notes are on the crystal's structure and ground state.", "The crystal's relaxation moved far from the starting structure."]}, "run_times": {"this_property": ["HSE06 single point with band energies (43 atoms, 24 k-points, bands at 5 k-points): 28 s on 16 vCPUs (AMD EPYC).", "r²SCAN single point, 2 runs (43 atoms): 6 s (24 k-points) and 17 s (100 k-points) on 16 vCPUs (AMD EPYC).", "r²SCAN single point with band energies, 2 runs (43 atoms, 24 k-points): 12 s (bands at 30 k-points) and 14 s (bands at 117 k-points) on 16 vCPUs (AMD EPYC).", "r²SCAN+SOC single point with band energies (43 atoms, 24 k-points, with a search for the band edges over many further k-points): 23 s on 16 vCPUs (AMD EPYC).", "Together these used 27 vCPU-minutes.", "Of these, the runs added for a study of the band edges with spin–orbit coupling (methods run: r²SCAN, r²SCAN+SOC) used 19 vCPU-minutes.", "A calculation may also rest on runs that weren't added for it."]}}